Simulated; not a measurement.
{"formula": "Pb5Zr4TiO15", "space_group": "Cm", "property": "band gap under pressure", "method": {"name": "r²SCAN, from cells of slightly less and more volume with the shape and atoms relaxed, at 0 K", "program": "dft", "known_error": "In our tests of r²SCAN on nine mostly stiff crystals without moments, the gap's dE/d ln V was on average 1.0 eV from the measured one and its dE/dP 7 meV per GPa, though a soft crystal's error per GPa can be many times that."}, "notes": ["The slopes leave out spin–orbit coupling, which can change them.", "The remaining notes are on the crystal's structure and ground state.", "In a wide-gap oxide of Ti, V, Nb, Ta, Mo or W, the gap in r²SCAN is typically 0 to 15% below the measured edge of absorption, by our tests.", "With spin–orbit coupling a gap in r²SCAN is usually too narrow, so it needn't be nearer the real one than the gap without."], "caution": "Some of these results are doubtful; see the notes after them.", "structure": {"cell": {"a": 5.959, "b": 5.865, "c": 20.567, "beta": 90.74}, "sites": [["Pb", "2a", 0, 0, 0], ["Pb", "2a", 0.0004, 0, 0.204], ["Pb", "2a", -0.0019, 0, 0.7963], ["Pb", "2a", -0.0017, 0, 0.408], ["Pb", "2a", 0.9945, 0, 0.5936], ["Zr", "2a", 0.4425, 0, 0.704], ["Zr", "2a", 0.4457, 0, 0.315], ["Zr", "2a", 0.4443, 0, 0.9077], ["Zr", "2a", 0.4455, 0, 0.1115], ["Ti", "2a", 0.468, 0, 0.5099], ["O", "2a", 0.3956, 0, 0.6049], ["O", "2a", 0.4003, 0, 0.0126], ["O", "2a", 0.4, 0, 0.421], ["O", "2a", 0.3993, 0, 0.8088], ["O", "2a", 0.402, 0, 0.2165], ["O", "4b", 0.1554, 0.2525, 0.5147], ["O", "4b", 0.1613, 0.2368, 0.7122], ["O", "4b", 0.1637, 0.2364, 0.1196], ["O", "4b", 0.1655, 0.2375, 0.3231], ["O", "4b", 0.1624, 0.2363, 0.9157]], "relaxed_in": "r²SCAN", "starting_structure": "a calculated one from the Materials Project"}, "values": {"gap_slope_with_pressure_meV_per_GPa": null, "gap_slope_with_log_volume_eV": null, "least_direct_gap_slope_with_log_volume_eV": null, "hydrostatic_bulk_modulus_GPa": 123}, "ground_state": {"method": "r²SCAN", "program": "dft", "energy_above_hull_meV_per_atom": 34, "band_gap_eV": 3.32, "band_gap_with_spin_orbit_eV": 3.12, "magnetic_order": "none"}, "notes_on_the_results": {"notes": ["With 2% less and more volume (steps of 0.02 in ln V), and the shape and atoms relaxed, the pressure changes by +2.60 and −2.32 GPa, which is a bulk modulus of 123 GPa. Each 1% of volume changes a by 0.46%, b by 0.29% and c by 0.26%, and the angles too.", "The r²SCAN gap changes by −42 meV when squeezed and by +34 meV when stretched. Those make no single slope. The squeezed side alone gives a dE/d ln V of 2.10 eV and the stretched side 1.69, and neither counts as a result.", "The least direct gap is given no slope, since the cell folds the bands of a smaller one."]}, "run_times": {"this_property": ["r²SCAN relaxation in a fixed cell, 9 runs (25 atoms, 128 k-points): from 64 s (5 steps) to 1.9 min (9 steps) on 16 vCPUs (AMD EPYC), summing to 14 min.", "r²SCAN single point with band energies, 3 runs (25 atoms, 32 k-points, bands at 38 k-points): 15 to 19 s each on 16 vCPUs (AMD EPYC), summing to 51 s.", "Together these used 3.8 vCPU-hours."]}}